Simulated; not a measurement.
{"formula": "K6SrO4", "space_group": "P6_3mc", "property": "spin–orbit splittings at the band edges", "method": {"name": "r²SCAN with spin–orbit coupling", "program": "dft", "known_error": "In our tests on 11 semiconductors with no atom heavier than tellurium, r²SCAN's split-off energies were typically 5% under the measured ones (in Carrier and Wei, arXiv:cond-mat/0403409), while its gaps are usually too narrow, and its spin splittings have had only one test against measurement (Sakano et al., arXiv:1205.3005)."}, "notes": ["The bands, and so the gap, were made self-consistent with spin–orbit coupling, with no atom moved.", "The remaining notes are on the crystal's structure and ground state.", "The gap in r²SCAN is typically 20 to 30% too narrow, by our tests."], "structure": {"cell": {"a": 8.909, "c": 6.697}, "sites": [["K", "6c", 0.138, 0.862, 0], ["K", "6c", 0.4626, 0.5374, 0.3219], ["Sr", "2b", "1/3", "2/3", 0.7222], ["O", "2b", "1/3", "2/3", 0.0727], ["O", "6c", 0.1876, 0.8124, 0.604]], "relaxed_in": "r²SCAN", "starting_structure": "a guess, made by putting other elements into another crystal's structure, and relaxing or resizing it with learned potentials"}, "values": {"r²SCAN_gap_without_the_coupling_eV": 2.49, "r²SCAN_gap_with_the_coupling_eV": 2.48, "valence_top_at": "K", "conduction_bottom_at": "Γ", "valence_spin_splitting_meV": 0, "conduction_spin_splitting_meV": 0, "conduction_spin_splitting_coefficient_α_eV_Å": "under 0.05"}, "ground_state": {"method": "r²SCAN", "program": "dft", "energy_above_hull_meV_per_atom": 30, "magnetic_order": "none"}, "notes_on_the_results": {"notes": ["Without the coupling, neither edge is a threefold level that lies clear of the other bands, so no split-off energy is given.", "Spins at the valence edge: the band's two branches lie within 1 meV of each other. The edge is a valley away from the k-points at which time reversal makes them meet, so it has no linear coefficient. Of such points the band comes nearest to the edge at M, 13 meV lower, near which its branches part by 2αk, with α of 0.07 eV Å along [0 1 0] and next to nothing across it.", "Spins at the conduction edge: the band's two branches lie within 1 meV of each other. Near Γ they have no splitting that is linear in k, or one with a coefficient under 0.05 eV Å."]}, "run_times": {"this_property": ["r²SCAN+SOC single point with band energies (22 atoms, 36 k-points, with a search for the band edges over many further k-points): 90 s on 16 vCPUs (Intel Xeon)."]}}